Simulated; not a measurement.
{"formula": "Ga(IO3)3", "space_group": "P6_3", "property": "elastic stiffness", "method": {"name": "r²SCAN, from the stresses under strains of about 1% with the atoms relaxed, at 0 K", "program": "dft", "known_error": "In our tests of r²SCAN on semiconductors and insulators without moments, the bulk modulus was typically 6% from the measured one (167 crystals), and the shear modulus 4%, mostly too high (57)."}, "notes": ["The constants are the independent ones, in Voigt's notation, with x along a and y in the plane of a and b.", "The first three moduli are a polycrystal's, as Hill's means of Reuss's and Voigt's bounds, and they give the sound speeds and the Debye temperature. The hydrostatic bulk modulus is a single crystal's, in the limit of zero pressure. The minimum conductivity is Cahill's estimate of what vibrations alone would carry in the same solid fully disordered, at high temperature, and isn't the crystal's.", "An elastically stable crystal can still have unstable vibrations.", "The values leave out spin–orbit coupling.", "The remaining notes are on the crystal's structure and ground state.", "The gap in r²SCAN is typically 20 to 30% too narrow, by our tests."], "values": {"bulk_modulus_GPa": 37.4, "shear_modulus_GPa": 20.4, "young_modulus_GPa": 51.7, "poisson_ratio": 0.27, "elastically_stable": true, "elastic_constants_GPa": {"C11": 80.1, "C12": 23.5, "C13": 29.4, "C33": 36.2, "C44": 23.2}, "density_g_per_cm3": 5.15, "hydrostatic_bulk_modulus_GPa": 34.6, "bulk_modulus_bounds_GPa": [34.6, 40.1], "shear_modulus_bounds_GPa": [18.2, 22.5], "universal_anisotropy_index": 1.4, "bulk_over_shear_modulus": 1.83, "young_moduli_along_x_y_z_GPa": [56.2, 56.2, 19.5], "linear_compressibilities_along_x_y_z_per_TPa": [3.36, 3.36, 22.2], "longitudinal_sound_speed_km_per_s": 3.54, "transverse_sound_speed_km_per_s": 1.99, "mean_sound_speed_km_per_s": 2.21, "debye_temperature_K": 269, "minimum_lattice_thermal_conductivity_W_per_m_K": 0.7}, "structure": {"cell": {"a": 9.128, "c": 5.308}, "sites": [["Ga", "2b", "1/3", "2/3", 0], ["I", "6c", 0.0226, 0.3364, 0.642], ["O", "6c", 0.0482, 0.2207, 0.8928], ["O", "6c", 0.127, 0.5498, 0.7894], ["O", "6c", 0.1915, 0.7128, 0.2283]], "relaxed_in": "r²SCAN", "starting_structure": "a measured one from the Crystallography Open Database"}, "ground_state": {"method": "r²SCAN", "program": "dft", "energy_above_hull_meV_per_atom": 0, "magnetic_order": "none"}, "run_times": {"this_property": ["r²SCAN relaxation in a fixed cell for the elastic constants, 3 runs (26 atoms, 96 k-points): from 67 s (4 steps) to 3.3 min (6 steps) on 4 vCPUs (Intel Xeon), summing to 6.3 min.", "r²SCAN relaxation in a fixed cell for the elastic constants, 2 runs (26 atoms, 96 k-points): 87 s (7 steps) and 2.3 min (6 steps) on 16 vCPUs (AMD EPYC).", "Together these used 85 vCPU-minutes."]}}